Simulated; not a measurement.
{"formula": "CaIrO3", "space_group": "Cmcm", "property": "relaxed structure and ground state", "method": {"name": "vdW-DF-cx", "program": "VASP 6.6.1", "in_general": "The crystal is relaxed with density functional theory in VASP, a plane-wave PAW code, using vdW-DF-cx, a nonlocal van der Waals functional, with spin. DFT starts from a learned potential's guess (PET-MAD or PET-OMat) where that lies near the starting structure, and from the starting structure too where the guess goes far. A few collinear magnetic orders are tried wherever a moment survives, and the relaxation keeps the starting symmetry unless such an order lowers it. All this is at 0 K, for perfectly ordered crystals, without zero-point energy, spin–orbit coupling or a Hubbard U. VASP gives the energies, forces and stresses, and our own optimiser moves the atoms and the cell, with the stress corrected for the finite cutoff.", "caveats": ["The ground state's runs didn't search the filling of the open d or f shell, so a state of lower energy, perhaps with a gap, may have been missed."]}, "caution": "Some of these results are doubtful; see the notes after them.", "structure": {"cell": {"a": 3.176, "b": 9.69, "c": 7.273}, "sites": [["Ca", "4c", 0, 0.248, 0.25], ["Ir", "4a", 0, 0, 0], ["O", "4c", 0, 0.9225, 0.25], ["O", "8f", 0, 0.373, 0.55]], "relaxed_in": "vdW-DF-cx", "starting_structure": "a measured one from the Crystallography Open Database", "before_relaxation": {"space_group": "Cmcm", "cell": {"a": 3.136, "b": 9.884, "c": 7.299}, "sites": [["Ca", "4c", 0, 0.2504, 0.25], ["Ir", "4a", 0, 0, 0], ["O", "4c", 0, 0.925, 0.25], ["O", "8f", 0, 0.3728, 0.5504]]}}, "values": {"volume_Å3_per_atom": 11.19, "density_g_per_cm3": 8.32, "formation_energy_eV_per_atom": -1.829, "band_gap_eV": 0.0, "magnetic_order": "antiferromagnetic", "net_spin_moment_μB_per_formula_unit": 0.0, "largest_atomic_spin_moment_μB": 0.25}, "measured": ["Measured at 293 K: a = 3.136 Å, b = 9.884 Å and c = 7.299 Å (Martin et al., American Mineralogist, 2007; COD 9010357). The relaxed volume is 1.1% smaller. In the measured cell, the relaxed fractional coordinates put every atom within 0.03 Å of its measured place."], "notes_on_the_results": {"notes": ["Relaxed CaIrO₃: space group Cmcm, 10 atoms in the primitive cell, 11.19 Å³ per atom, 8.32 g/cm³", "Neighbours: Ca has 8 O (2 at 2.32, 4 at 2.45 and 2 at 2.50 Å) [1 more O at 3.15 Å]. Ir has 6 O (2 at 1.97 and 4 at 2.04 Å) [IrO₆ octahedron, angles 78 to 102°]. O1 has 2 Ir at 1.97 Å (135° apart) and 2 Ca at 2.32 Å. O2 has 2 Ir at 2.04 Å (102° apart) and 3 Ca (2 at 2.45 and 1 at 2.50 Å). The shortest Ca–Ir distance is 3.01 Å, Ca–Ca 3.18 Å and Ir–Ir 3.18 Å.", "Formation energy: −1.829 eV per atom, from fcc Ca (space group Fm-3m), fcc Ir (space group Fm-3m) and O₂ molecules.", "Magnetism: undecided, since the lowest states are too close to rank with confidence. One has a net moment of 0.4 μB per formula unit, and the results here are for another, which is antiferromagnetic, with no net moment. Spins are parallel out to 3.18 Å, and opposed in half of the Ir–Ir pairs at 3.64 Å and in half at 4.83 Å. The spins form (001) layers 3.6 Å apart, two up and two down. The moments within atomic spheres, whose radii are about 0.4 of each atom's shortest bond and so grow with it, are Ir ±0.25; O1 ±0.09 and 0.00; O2 ±0.06 μB.", "This is the lowest state found from ten collinear starts. On the structure relaxed from parallel spins, rougher runs with fewer k-points give the states these energies in meV per Ir, by the share of Ir–Ir pairs that are opposed: half at 3.63 Å and all at 5.10 Å, −1.7; this order (half at 3.63 Å and none at 5.10 Å), −1.6; parallel, 0; all at 3.63 Å and none at 5.10 Å, +0.1. With each relaxed and with the full k-points, this state lies 3.4 meV per Ir below parallel spins. The order that is lowest in the list has no final run to set against this one, so the pattern of the opposed spins is in doubt. The list leaves out further states, from +0.9 up.", "Band gap (vdW-DF-cx): none, so it is a metal. The density of states at the Fermi level, averaged over about 0.1 eV, is 0.49 per eV per atom."], "on_the_method": {"caveats": ["The order that is lowest in the list has no final run to set against this one, so the pattern of the opposed spins is in doubt."]}}, "run_times": {"this_calculation": ["VASP, vdW-DF-cx single point, 9 runs (10 atoms): from 44 s (144 k-points, light settings) to 3.2 min (432 k-points, spin-polarised) on 16 vCPUs, summing to 14 min.", "VASP, vdW-DF-cx single point, 8 runs (20 atoms, spin-polarised, light settings): from 2.0 min to 4.4 min (both of those: 72 k-points) on 32 vCPUs, summing to 20 min.", "The learned potential PET-OMat, finite-difference Hessian to precondition DFT's relaxation, 6 runs: from 9 s (10 atoms) to 15 s (20 atoms) on 4 vCPUs (Intel Xeon), summing to 66 s.", "VASP, vdW-DF-cx relaxation, 3 runs (10 atoms, spin-polarised): from 4.7 min (160 k-points, 3 steps) to 7.5 min (432 k-points, 4 steps) on 16 vCPUs, summing to 18 min.", "VASP, vdW-DF-cx relaxation, 3 runs (20 atoms, spin-polarised, 3 steps): from 8.5 min (80 k-points) to 11 min (216 k-points) on 32 vCPUs, summing to 29 min.", "VASP, vdW-DF-cx single point with band energies (20 atoms, 216 k-points, bands at 130 k-points, spin-polarised): 10 min on 32 vCPUs (Intel Xeon).", "Together these used 41 vCPU-hours."]}}